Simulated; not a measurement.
{"formula": "AgCd2GaS4", "space_group": "Pmn2_1", "property": "Seebeck coefficient against doping and temperature", "of": {"carriers": "holes"}, "method": {"name": "Boltzmann equation at a constant relaxation time, on r²SCAN's bands with spin–orbit coupling", "program": "The DFT code and BoltzTraP2 26.3.1", "known_error": "In our only tests with gaps over 1 eV in r²SCAN, on three oxides and TiCoSb, whose gaps reach 2.2 eV, it fell short of all 14 measured coefficients, typically by a third. Our checks add no k-points between the lines that a note describes, so a value can occasionally be off by several times what they show, above all where many bands cross near an edge, as in a supercell."}, "notes": ["Each mass is that of one parabolic band with as many holes and the same conductivity or Seebeck coefficient.", "The values without an axis are for grains of all orientations side by side.", "While one sign of carrier conducts, the coefficient depends on how the relaxation time changes with energy, and not on its length. The second set of values has scattering in proportion to the density of states, which in doped crystals missed measurements by more, nearly always falling short, and sometimes had the wrong sign.", "Doping only moves the Fermi level in the static crystal's bands, which is crude at 10²¹ per cm³. Phonon drag and polarons are left out, and whether the crystal can be so doped or so heated isn't calculated.", "The remaining notes are on the crystal's structure and ground state.", "r²SCAN puts Cu's and Ag's filled d levels too high, so such a compound's gap is typically 0.6 to 1.1 eV too narrow, and can close."], "structure": {"cell": {"a": 8.178, "b": 6.926, "c": 6.631}, "sites": [["Ag", "2a", 0, 0.1596, 0], ["Cd", "4b", 0.2472, 0.3239, 0.496], ["Ga", "2a", 0, 0.8228, 0.4998], ["S", "2a", 0, 0.1338, 0.6146], ["S", "2a", 0, 0.8201, 0.1557], ["S", "4b", 0.2324, 0.6749, 0.6125]], "relaxed_in": "r²SCAN", "starting_structure": "a measured one from the Crystallography Open Database"}, "values": {"net_doping_per_cm3": [1e+18, 1e+19, 1e+20, 1e+21], "seebeck_coefficient_microvolt_per_K": {"300 K": [540, 344, 170, 77], "600 K": [671, 473, 283, 127], "900 K": [740, 542, 346, 167]}, "seebeck_coefficient_with_scattering_by_density_of_states_microvolt_per_K": {"300 K": [472, 276, 98, 18], "600 K": [577, 380, 189, 44], "900 K": [641, 449, 254, 83]}, "seebeck_coefficient_by_axis_microvolt_per_K": {"a": {"300 K": [587, 390, 206, 76], "600 K": [694, 496, 302, 128], "900 K": [754, 556, 360, 175]}, "b": {"300 K": [516, 319, 143, 61], "600 K": [637, 440, 251, 108], "900 K": [711, 513, 318, 146]}, "c": {"300 K": [580, 384, 208, 95], "600 K": [712, 514, 321, 149], "900 K": [767, 569, 372, 183]}}, "conductivity_over_relaxation_time_1e18_per_ohm_m_s": {"300 K": [0.024, 0.23, 2.1, 15], "600 K": [0.017, 0.17, 1.6, 12], "900 K": [0.012, 0.12, 1.2, 9.9]}, "conductivity_over_relaxation_time_by_axis_1e18_per_ohm_m_s": {"a": {"300 K": [0.012, 0.13, 1.3, 12], "600 K": [0.012, 0.12, 1.2, 10], "900 K": [0.0093, 0.093, 0.92, 8.0]}, "b": {"300 K": [0.046, 0.44, 3.5, 17], "600 K": [0.025, 0.25, 2.3, 14], "900 K": [0.016, 0.16, 1.5, 11]}, "c": {"300 K": [0.013, 0.13, 1.4, 15], "600 K": [0.013, 0.13, 1.3, 13], "900 K": [0.012, 0.12, 1.1, 11]}}, "undoped_seebeck_coefficient_microvolt_per_K": {"900 K": -746}, "undoped_seebeck_coefficient_with_scattering_by_density_of_states_microvolt_per_K": {"900 K": -862}, "undoped_seebeck_coefficient_by_axis_microvolt_per_K": {"a": {"900 K": -780}, "b": {"900 K": -696}, "c": {"900 K": -763}}, "undoped_conductivity_over_relaxation_time_1e18_per_ohm_m_s": {"900 K": 0.0004}, "undoped_conductivity_over_relaxation_time_by_axis_1e18_per_ohm_m_s": {"a": {"900 K": 0.00038}, "b": {"900 K": 0.0004}, "c": {"900 K": 0.00042}}, "undoped_carriers_of_each_sign_per_cm3": {"900 K": 2700000000000000.0}, "fermi_level_below_the_valence_band_top_eV": {"300 K": [-0.1, -0.04, 0.03, 0.16], "600 K": [-0.27, -0.15, -0.03, 0.13], "900 K": [-0.48, -0.3, -0.12, 0.09]}, "conductivity_mass_in_electron_masses": {"300 K": [1.2, 1.2, 1.4, 1.9], "600 K": [1.7, 1.7, 1.8, 2.3], "900 K": [2.3, 2.3, 2.4, 2.8]}, "seebeck_mass_in_electron_masses": {"300 K": [1.4, 1.4, 1.6, 2.7], "600 K": [2.0, 2.0, 2.1, 2.4], "900 K": [2.2, 2.3, 2.3, 2.4]}, "highest_power_factor_over_relaxation_time_1e10_W_per_m_K2_s": {"300 K": 8.6, "600 K": 20, "900 K": 28}, "doping_at_that_power_factor_per_cm3": {"300 K": 8e+20, "600 K": 7e+20, "900 K": 1e+21}, "seebeck_coefficient_at_that_power_factor_microvolt_per_K": {"300 K": 84, "600 K": 146, "900 K": 170}, "with_a_coefficient_of_at_least_100_microvolt_per_K": {"highest_power_factor_over_relaxation_time_1e10_W_per_m_K2_s": {"300 K": 8.0}, "doping_at_that_power_factor_per_cm3": {"300 K": 5e+20}, "seebeck_coefficient_at_that_power_factor_microvolt_per_K": {"300 K": 101}}, "gap_of_these_bands_eV": 1.58}, "ground_state": {"method": "r²SCAN", "program": "dft", "energy_above_hull_meV_per_atom": 0, "magnetic_order": "none"}, "notes_on_the_results": {"notes": ["The bands have a gap of 1.58 eV, against a gap of 1.59 eV without spin–orbit coupling.", "Within 0.3 eV of their top, the valence bands have maxima at Γ (one valley), at Γ (one valley, 0.09 eV lower), at Γ (one valley, 0.12 eV lower), at the zone-boundary point k = (0.5, 0, 0) (one valley, with one spin, 0.24 eV lower) and further off at other points. Here k is in the reciprocal axes of the conventional cell. Valleys with a barrier of under 15 meV between them count as one. Where the coupling parts the spins, a valley that is named for a point may lie beside it. Where two bands cross, the interpolation can make the crossing look like a valley.", "The sums count the calculated bands' states within 1.2 eV of the band edges, with BoltzTraP2's limit on the Fermi function's argument (fd._FD_XMAX) set to 60. For the second set, our script finds the mean squared velocity at each energy in bins of 0.005 meV, on up to eight randomly shifted k-meshes.", "BoltzTraP2 interpolated the bands from 311 k-points that symmetry leaves distinct, and misses further points near the edges by about 1 meV. The crystal's lattice planes lie up to 8.2 Å apart, so each k-point near a band edge was put on a line of 12 across the zone, at right angles to those planes. As a check, the sums were repeated with lines of half as many, and with a Fourier series that is smoother from one line to the next, each time with other random shifts. That changes the given tables of Seebeck coefficients and conductivities by 2% or less, with a coefficient's size taken as at least 86 μV/K and at most 500.", "The undoped values hang on the gap, and the coefficient above all on the assumption that electrons and holes have the same relaxation time. At 900 K they hold only for a perfect crystal, since a real one's defects can outnumber so few carriers. At 300 and 600 K so few carriers cross the gap that they aren't given.", "The highest power factor is sought among the dopings of 10¹⁷ to 10²¹ per cm³ that give the coefficient the carriers' own sign, and leave the Fermi level within 0.5 eV of the gap. At 300 K its coefficient is under 100 μV/K in size, so the carriers' own conduction of heat would leave a poor thermoelectric."]}, "run_times": {"this_property": ["r²SCAN+SOC single point with band energies, 6 runs (16 atoms, 36 k-points): from 29 s (bands at 4 k-points) to 5.2 min (bands at 112 k-points) on 16 vCPUs, summing to 11 min.", "BoltzTraP2, band interpolation and Boltzmann transport, 3 runs (16 atoms, 18 bands): from 27 s to 50 s (both of those: 311 irreducible k-points) on 4 vCPUs (AMD EPYC), summing to 1.9 min.", "BoltzTraP2, band interpolation and search for valleys (16 atoms, 18 bands, 93 irreducible k-points): 5 s on 4 vCPUs (AMD EPYC).", "Together these used 3.2 vCPU-hours."]}}